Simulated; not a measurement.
{"formula": "LiHF2", "space_group": "R-3m", "property": "Seebeck coefficient against doping and temperature", "of": {"carriers": "electrons"}, "method": {"name": "Boltzmann equation at a constant relaxation time, on HSE06's bands with spin–orbit coupling, as our own script fitted them to its levels and r²SCAN's", "program": "The DFT code and BoltzTraP2 26.3.1", "known_error": "In our only tests with gaps over 1 eV in r²SCAN, on three oxides and TiCoSb, whose gaps reach 2.2 eV, it fell short of all 14 measured coefficients, typically by a third."}, "notes": ["BoltzTraP2 interpolated the bands from 461 k-points that symmetry leaves distinct, and misses further points near the edges by about 3 meV.", "Each mass is that of one parabolic band with as many electrons and the same conductivity or Seebeck coefficient.", "The values without an axis are for grains of all orientations side by side.", "While one sign of carrier conducts, the coefficient depends on how the relaxation time changes with energy, and not on its length. The second set of values has scattering in proportion to the density of states, which in doped crystals missed measurements by more, nearly always falling short, and sometimes had the wrong sign.", "The highest power factor is sought among the dopings of 10¹⁷ to 10²¹ per cm³ that give the coefficient the carriers' own sign, and leave the Fermi level within 0.5 eV of the gap.", "Doping only moves the Fermi level in the static crystal's bands, which is crude at 10²¹ per cm³. Phonon drag and polarons are left out, and whether the crystal can be so doped or so heated isn't calculated.", "The remaining notes are on the crystal's structure and ground state.", "The gap of a halide in r²SCAN is typically 25 to 35% too narrow, by our tests."], "caution": "Some of these results are doubtful; see the notes after them.", "values": {"net_doping_per_cm3": [1e+18, 1e+19, 1e+20, 1e+21], "seebeck_coefficient_microvolt_per_K": {"300 K": [-455, -261, -97, -23], "600 K": [-545, -348, -164, -46], "900 K": [-598, -401, -210, -68]}, "seebeck_coefficient_with_scattering_by_density_of_states_microvolt_per_K": {"300 K": [-406, -216, -68, -12], "600 K": [-497, -302, -125, -25], "900 K": [-550, -352, -166, -38]}, "seebeck_coefficient_by_axis_microvolt_per_K": {"a": {"300 K": [-456, -261, -97, -24], "600 K": [-546, -349, -165, -48], "900 K": [-600, -402, -212, -71]}, "c": {"300 K": [-453, -259, -95, -21], "600 K": [-542, -346, -161, -41], "900 K": [-594, -397, -206, -61]}}, "conductivity_over_relaxation_time_1e18_per_ohm_m_s": {"300 K": [0.038, 0.38, 3.7, 33], "600 K": [0.037, 0.37, 3.6, 33], "900 K": [0.036, 0.36, 3.6, 33]}, "conductivity_over_relaxation_time_by_axis_1e18_per_ohm_m_s": {"a": {"300 K": [0.038, 0.38, 3.8, 35], "600 K": [0.038, 0.38, 3.7, 35], "900 K": [0.037, 0.37, 3.7, 35]}, "c": {"300 K": [0.036, 0.36, 3.5, 29], "600 K": [0.035, 0.35, 3.4, 29], "900 K": [0.034, 0.34, 3.3, 28]}}, "fermi_level_above_the_conduction_band_bottom_eV": {"300 K": [-0.07, -0.01, 0.1, 0.46], "600 K": [-0.2, -0.08, 0.08, 0.46], "900 K": [-0.35, -0.16, 0.04, 0.45]}, "conductivity_mass_in_electron_masses": {"300 K": [0.75, 0.75, 0.76, 0.84], "600 K": [0.76, 0.76, 0.77, 0.85], "900 K": [0.78, 0.78, 0.79, 0.86]}, "seebeck_mass_in_electron_masses": {"300 K": [0.74, 0.74, 0.75, 0.77], "600 K": [0.75, 0.75, 0.75, 0.78], "900 K": [0.75, 0.75, 0.75, 0.78]}, "highest_power_factor_over_relaxation_time_1e10_W_per_m_K2_s": {"300 K": 3.6, "600 K": 10, "900 K": 18}, "doping_at_that_power_factor_per_cm3": {"300 K": 6e+19, "600 K": 2e+20, "900 K": 3e+20}, "seebeck_coefficient_at_that_power_factor_microvolt_per_K": {"300 K": -129, "600 K": -132, "900 K": -133}, "gap_of_these_bands_eV": 10.66}, "structure": {"cell": {"a": 2.959, "c": 13.106}, "sites": [["Li", "3a", 0, 0, 0], ["H", "3b", 0, 0, 0.5], ["F", "6c", 0, 0, 0.4134]], "relaxed_in": "r²SCAN", "starting_structure": "a calculated one from the Materials Project"}, "ground_state": {"method": "r²SCAN", "program": "dft", "energy_above_hull_meV_per_atom": 0, "magnetic_order": "none"}, "notes_on_the_results": {"notes": ["The bands are r²SCAN's, corrected by a fit to HSE06's own levels at 96 k-points. Near the edges the fit misses a point that is left out of it by about 11 meV, on average.", "The bands have a gap of 10.66 eV, against a gap of 9.14 eV in r²SCAN with spin–orbit coupling.", "Within 0.3 eV of their bottom, the conduction bands have minima at Γ (one valley). Near the valence band's top the fit misses one of HSE06's own levels by 60 meV."]}, "run_times": {"this_property": ["r²SCAN+SOC single point with band energies, 6 runs (4 atoms, 256 k-points): from 5 s (bands at 3 k-points) to 10 s (bands at 209 k-points) on 4 vCPUs (AMD EPYC), summing to 45 s.", "Gaussian-process model of a hybrid's correction to the bands, 4 runs: 1 to 2 s each on 4 vCPUs (AMD EPYC), summing to 7 s.", "HSE06+SOC single point with band energies, 3 runs (4 atoms, 196 k-points, light settings): from 14 s (bands at 28 k-points) to 14 s (bands at 20 k-points) on 16 vCPUs (AMD EPYC), summing to 42 s.", "BoltzTraP2, band interpolation and Boltzmann transport (4 atoms, 6 bands, 461 irreducible k-points): 15 s on 4 vCPUs (AMD EPYC).", "BoltzTraP2, band interpolation and search for valleys (4 atoms, 6 bands, 461 irreducible k-points): 9 s on 4 vCPUs (AMD EPYC).", "Together these used 16 vCPU-minutes."]}}